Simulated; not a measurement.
{"series": "Ru(tmm)(CO)3* → Ru(CO)3* + tmm* (tmm is trimethylenemethane, C4H6) on Ru(10-15)", "what_changes": "the layer that covers the face", "about": "These values are gathered from the members' own records, and the series may have further members that aren't given here. A pair of members is compared in the methods that have both. The methods disagree on it if two put it in opposite orders, each by more than any stated margin, and it's otherwise too close to tell if one is within that margin. Signs are counted likewise. A percentage is null where the mean size is within the margin. Agreement between methods doesn't show that they're right.", "quantities": [{"quantity": "the top above the free molecule, in eV", "methods_and_checks": ["Plane-wave PAW DFT. rev-vdW-DF2 made the structures and vibrations, from starts that learned potentials proposed, and r²SCAN+rVV10, optB88-vdW and RPBE are single points on those structures. optB88-vdW is close kin to rev-vdW-DF2, so their agreement shows little. RPBE has no dispersion, so it binds large fragments too weakly, to the slab and to each other. A star marks what is adsorbed. Energies are electronic, with no zero-point energy unless they say so. PET-MAD ran with D3 dispersion. A covered cell keeps its whole layer, and no barrier to getting through that is counted. Against 15 barriers of small molecules on Ru, Rh, Ir and NiAl, derived from measurements (three are those of functionals that match molecular beams, one of them RPBE), the mean absolute error was 0.41 eV (46% of the mean size) in rev-vdW-DF2, 0.50 (55%) in r²SCAN+rVV10, 0.35 (39%) in optB88-vdW and 0.16 (18%) in RPBE. On average rev-vdW-DF2 put the 7 from the gas 0.56 eV (77%) too low, the 5 splittings on the surface 0.29 eV (31%) too low and the 3 recombinations 0.28 eV (22%) too high. In rev-vdW-DF2, 29 differences between them of over 0.2 eV (0.87 on average) were 58% off, and 86% had the right sign. So rev-vdW-DF2 missed our pass mark (0.2 eV and 25%, with differences under 50% off and 85% right in sign). RPBE met it. Trends between faces are barely tested. No measured case had a halogen, a precursor or a large ligand, or was on Mo or a silicide. That check is of clean faces. Among spectators only two values were checked, water's binding among O on Ru and CO's barrier to burning among O on Rh (with 0.44 of a layer, against the measured 0.5), and the mean absolute error was 0.18 eV (20% of the mean size) in rev-vdW-DF2, 0.33 (37%) in r²SCAN+rVV10, 0.18 (21%) in optB88-vdW and 0.27 (30%) in RPBE. These are too few for a pass."], "members": [{"member": "none", "note": "In DFT a rough band between a minimum of the reactants and one of the products showed no saddle above both, so the top is the highest minimum on it.", "rev-vdW-DF2": -4.52, "r²SCAN+rVV10": -5.17, "optB88-vdW": -4.24, "RPBE": -2.05}, {"member": "tmm*, 4 in the cell, or 2.4 a nm² (tmm is trimethylenemethane, C4H6)", "note": "Its own record lists doubts.", "rev-vdW-DF2": -2.63, "r²SCAN+rVV10": -3.27, "optB88-vdW": -2.16, "RPBE": 1.63}, {"member": "CO*, 15 in the cell, or 8.9 a nm²", "note": "Its own record lists doubts.", "r²SCAN+rVV10": -2.81, "optB88-vdW": -1.83, "RPBE": 2.02}, {"member": "NH*, 15 in the cell, or 8.9 a nm²", "note": "On the lowest proposed path DFT found no saddle, and its start relaxed straight to the products. Its own record lists doubts.", "r²SCAN+rVV10": -2.39, "optB88-vdW": -1.78, "RPBE": 1.42}, {"member": "O*, 15 in the cell, or 8.9 a nm²", "note": "Its own record lists doubts. ", "r²SCAN+rVV10": -2.22, "optB88-vdW": -1.67, "RPBE": 0.87}, {"member": "H*, 20 in the cell, or 11.8 a nm²", "note": "Its own record lists doubts.", "r²SCAN+rVV10": -3.27, "optB88-vdW": -2.29, "RPBE": 0.49}]}]}